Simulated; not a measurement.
{"material": "amorphous SiO₂/largely crystalline HfO₂ with an oxide layer of Be, at 10.9×10¹⁴ cations/cm²", "family": "thinner and thicker dipole layers between amorphous silica and largely crystalline hafnia", "design": {"dopant": "Be", "codopant": null, "share": 50, "cations": 12}, "added_cations_1e14_per_cm2": {"Be": 10.88}, "method": "Learned potentials made this structure. NEP89 quenched the two films, and PET-MAD relaxed them, and then, with every mass set to 25 u, melted the middle of the stack at 5000 K, held it at 3200 K for 4.5 ps, cooled it to 1400 K in 9 ps and then to 100 K, and relaxed it. r²SCAN at 500 eV (PAW, Γ point, dipole correction) then relaxed it for up to 12 steps, towards 0.12 eV/Å. Atoms tagged 0 stayed where the potentials put them, and those tagged 2 moved as one body. The undoped stacks' and crystalline oxides' values were calculated beforehand in the DFT code, with the same PAW files. A threshold shift is the vacuum step of a blank, which is the same stack with a layer of HfO₂, less this stack's. The blank's layer has as many cations as this one. What HSE06 adds to the blank is taken from a blank with eight. No cell was tested for whether bonds still join the silica to the hafnia.", "check_against_measurements": "At this dose the method failed its check. With La, Al and Y, mean shifts from the blank were 0.37 V off, where predicting no shift gives 0.29, though the three came out in the measured order. From the stack with no layer, which wasn't the check's zero, they were 0.20 V off. The measured values were interpolated or scaled from other doses, and the other elements and quantities are unchecked at this one. No measured shift was compared for Be.", "limits": "There is no silicon channel, gate metal or fixed charge, and the layer was put at the interface by hand. The potentials have no explicit long-range electrostatics. PET-MAD's energies favour large dipoles more than r²SCAN's do, so it probably exaggerates differences between layers. The slab's free faces can set its gap. The melt's height is fixed by an assumed volume for each oxide, which the added thickness mostly repeats.", "note": "This is one small glass. Its step scatters from glass to glass by 0.6 to 1.2 V, depending on the layer, so only the mean of many is a prediction. A state's shares are as the DFT code divides it among the atoms, and another division would give other shares.", "zero_of_the_shifts": "The blank only adds HfO₂ to HfO₂, which should shift nothing, yet its vacuum step lies 0.41 ± 0.05 V from that of the stack with no layer, for an unknown cause. So the zero of these shifts is unsure by about that much, and those from the blank were mostly more negative than the measured ones. This layer's mean shift is negative from the blank and positive from the stack with no layer, so the calculation doesn't show which way it moves a threshold.", "threshold_shift_of_all_cells_V": {"mean": -0.054, "standard_error": 0.084, "cells": 128, "mean_from_the_stack_with_no_layer": 0.356}, "r2SCAN": {"vacuum_step_hafnia_less_silica_eV": -1.875, "slab_gap_eV": 4.429, "highest_filled_state_shares": {"Si": 0.03, "O": 0.93, "Hf": 0.01, "Be": 0.02}, "lowest_empty_state_shares": {"Si": 0.0, "O": 0.39, "Hf": 0.61, "Be": 0.0}, "threshold_shift_V": -0.27, "largest_force_left_eV_per_angstrom": 0.097, "dopants": {"Be": {"effective_coordination_number": 3.02, "oxygen_bond_angstrom": 1.564, "share_of_its_oxygens_on_Si": 0.56, "share_of_its_oxygens_on_Hf": 0.59}}, "Si_O_Si_bridges": 39, "oxygens_on_one_Si": 18, "O_O_bonds": 0}, "structure_from_the_learned_potentials": {"cell_angstrom": [10.5, 10.5, 28.0], "elements": "Si O O Si O O Si O O O O O O O O O O O Si Si O Si O O O O Si Si O O Si O O Si Si O Si O Si Si O O O O Si Si O O O O O O O Si Si O O O Si Si Si O O Si O O O Si O O O Si O Hf Hf O Hf O O O Hf O O Hf O O O O O O Hf Hf Hf O O O O Hf O Hf Hf O O Hf Hf O O Hf O Hf Hf O Hf O Hf O Hf O O O O O Hf O O Hf O O O Hf O O O O O O O O O O O Hf O Hf Be Be O O Be Be O O O O Be O O Be Be Be Be O Be Be Be O O O", "tags": "110110010111001001101111011001000100010100000111100100100011011010001010111222122112212221121211222211121221122221121111221122121121211221221112111111111111111111111111", "positions_angstrom": [[0.438, 0.497, 13.417], [3.516, 6.707, 9.726], [6.627, 9.704, 5.371], [9.089, 2.245, 11.884], [7.958, 6.157, 12.276], [6.718, 4.893, 7.565], [4.509, 2.993, 8.278], [5.9, 2.902, 9.111], [7.6, 8.615, 7.663], [9.88, 1.707, 13.206], [5.716, 6.642, 11.488], [9.31, 9.349, 9.811], [5.556, 5.339, 5.228], [1.045, 4.351, 5.888], [3.826, 9.696, 9.797], [8.348, 3.036, 8.228], [1.243, 9.675, 5.502], [7.334, 4.797, 10.12], [3.136, 7.417, 13.461], [0.204, 8.68, 6.278], [1.772, 0.93, 12.616], [7.043, 10.308, 11.432], [10.223, 4.032, 19.167], [3.323, 7.867, 11.892], [4.457, 6.346, 7.347], [6.06, 4.952, 14.448], [5.141, 1.202, 13.156], [7.862, 9.688, 6.448], [9.864, 2.401, 6.191], [4.005, 2.17, 12.57], [4.021, 10.445, 8.388], [7.293, 3.114, 5.78], [2.915, 6.08, 5.254], [0.839, 2.276, 9.654], [3.371, 5.82, 8.41], [4.822, 3.277, 6.698], [7.117, 3.914, 8.808], [0.663, 0.731, 9.177], [1.555, 5.878, 6.144], [7.165, 6.215, 10.846], [3.652, 4.265, 8.827], [3.831, 10.454, 5.267], [1.917, 5.953, 7.725], [3.85, 1.557, 8.477], [6.113, 4.17, 6.226], [2.436, 2.369, 12.213], [7.749, 7.274, 9.821], [1.917, 6.27, 13.734], [4.88, 0.281, 14.485], [1.891, 1.73, 6.12], [5.171, 9.845, 7.406], [2.136, 2.536, 10.607], [8.015, 0.734, 6.936], [0.844, 2.901, 6.625], [0.294, 6.712, 13.629], [9.223, 9.119, 5.77], [2.683, 10.059, 7.552], [0.941, 3.118, 8.238], [0.32, 9.679, 9.286], [7.876, 8.765, 9.252], [2.395, 0.167, 6.065], [5.585, 0.247, 11.946], [0.004, 7.719, 14.857], [8.362, 2.306, 6.757], [1.96, 3.648, 13.051], [4.749, 7.971, 5.348], [0.517, 7.113, 5.887], [4.431, 6.442, 5.733], [1.249, 8.997, 10.462], [0.293, 8.938, 7.885], [10.065, 2.577, 10.606], [5.069, 9.499, 5.807], [7.496, 8.749, 17.162], [6.156, 2.004, 18.429], [6.765, 10.061, 15.669], [3.68, 9.171, 20.953], [4.798, 7.423, 21.242], [6.163, 0.42, 22.714], [9.906, 5.338, 13.788], [3.679, 5.676, 20.953], [4.796, 0.422, 21.239], [0.128, 7.428, 19.072], [10.368, 0.373, 19.176], [7.461, 9.165, 22.343], [3.68, 2.174, 20.951], [2.865, 6.144, 18.044], [8.931, 5.669, 20.954], [6.207, 2.166, 20.756], [8.606, 0.416, 22.764], [10.197, 2.399, 17.119], [9.034, 7.474, 16.656], [2.213, 9.17, 22.346], [1.012, 5.634, 18.636], [3.356, 3.924, 22.766], [4.92, 3.967, 19.069], [8.04, 6.208, 17.944], [8.605, 3.914, 22.763], [4.795, 3.925, 21.239], [8.61, 7.418, 22.77], [7.458, 2.165, 22.34], [3.727, 4.261, 17.302], [8.333, 3.99, 15.535], [7.078, 1.451, 16.402], [2.21, 2.172, 22.342], [6.468, 6.828, 13.683], [0.914, 3.922, 22.715], [8.932, 9.165, 20.953], [1.029, 9.316, 18.602], [3.334, 4.578, 15.309], [10.05, 7.417, 21.245], [10.046, 3.917, 21.24], [0.961, 9.161, 20.762], [7.461, 5.666, 22.343], [10.327, 5.644, 16.94], [6.234, 9.377, 18.647], [3.362, 7.424, 22.772], [9.136, 3.986, 17.413], [5.149, 7.387, 19.011], [5.245, 5.598, 16.837], [4.743, 0.436, 19.122], [6.209, 9.164, 20.758], [6.168, 7.418, 22.716], [0.946, 2.015, 18.558], [2.971, 8.772, 18.272], [6.164, 3.92, 22.714], [2.21, 5.673, 22.345], [5.085, 9.81, 17.035], [0.957, 2.166, 20.758], [8.038, 6.642, 15.065], [6.514, 3.109, 15.323], [6.208, 5.668, 20.757], [10.183, 9.734, 12.63], [0.958, 5.666, 20.76], [7.315, 0.477, 18.838], [0.736, 0.013, 14.888], [3.356, 0.424, 22.764], [8.93, 2.165, 20.95], [2.059, 3.719, 18.217], [0.919, 7.417, 22.721], [0.915, 0.422, 22.715], [2.233, 0.575, 18.027], [6.286, 5.577, 18.558], [0.117, 7.25, 12.154], [10.046, 0.416, 21.24], [0.272, 9.211, 15.434], [8.754, 9.426, 13.315], [10.47, 8.94, 16.946], [4.392, 6.483, 13.869], [2.849, 8.848, 10.578], [4.279, 6.969, 10.966], [6.368, 2.12, 13.683], [8.472, 9.589, 14.802], [3.056, 8.682, 14.405], [5.809, 8.487, 14.612], [0.238, 8.653, 11.656], [5.012, 2.777, 16.743], [8.441, 3.624, 12.306], [4.423, 9.305, 14.612], [8.77, 5.28, 14.868], [2.413, 4.64, 14.055], [3.68, 7.431, 18.314], [7.335, 3.677, 18.277], [3.666, 10.251, 18.002], [8.928, 4.967, 12.574], [4.668, 5.424, 15.067], [6.807, 9.766, 9.92], [8.035, 1.092, 11.43], [7.596, 9.098, 12.371]]}, "structure_after_r2SCAN": {"cell_angstrom": [10.5, 10.5, 28.0], "elements": "Si O O Si O O Si O O O O O O O O O O O Si Si O Si O O O O Si Si O O Si O O Si Si O Si O Si Si O O O O Si Si O O O O O O O Si Si O O O Si Si Si O O Si O O O Si O O O Si O Hf Hf O Hf O O O Hf O O Hf O O O O O O Hf Hf Hf O O O O Hf O Hf Hf O O Hf Hf O O Hf O Hf Hf O Hf O Hf O Hf O O O O O Hf O O Hf O O O Hf O O O O O O O O O O O Hf O Hf Be Be O O Be Be O O O O Be O O Be Be Be Be O Be Be Be O O O", "tags": "110110010111001001101111011001000100010100000111100100100011011010001010111222122112212221121211222211121221122221121111221122121121211221221112111111111111111111111111", "positions_angstrom": [[0.429, 0.658, 13.412], [3.494, 6.692, 9.734], [6.627, 9.704, 5.371], [9.074, 2.356, 11.862], [7.894, 6.236, 12.273], [6.718, 4.893, 7.565], [4.509, 2.993, 8.278], [5.902, 2.899, 9.11], [7.6, 8.615, 7.663], [9.854, 1.845, 13.196], [5.66, 6.725, 11.48], [9.302, 9.358, 9.809], [5.556, 5.339, 5.228], [1.045, 4.351, 5.888], [3.844, 9.71, 9.798], [8.348, 3.036, 8.228], [1.243, 9.675, 5.502], [7.284, 4.833, 10.113], [3.078, 7.62, 13.444], [0.204, 8.68, 6.278], [1.776, 1.101, 12.646], [7.037, 10.411, 11.398], [10.095, 4.264, 19.085], [3.285, 7.991, 11.862], [4.457, 6.346, 7.347], [5.963, 5.138, 14.395], [5.131, 1.374, 13.072], [7.862, 9.688, 6.448], [9.864, 2.401, 6.191], [4.006, 2.348, 12.484], [4.021, 10.445, 8.388], [7.293, 3.114, 5.78], [2.915, 6.08, 5.254], [0.817, 2.304, 9.644], [3.371, 5.82, 8.41], [4.822, 3.277, 6.698], [7.117, 3.914, 8.808], [0.604, 0.77, 9.147], [1.555, 5.878, 6.144], [7.102, 6.25, 10.84], [3.652, 4.265, 8.827], [3.831, 10.454, 5.267], [1.917, 5.953, 7.725], [3.85, 1.557, 8.477], [6.113, 4.17, 6.226], [2.424, 2.523, 12.17], [7.694, 7.319, 9.832], [1.856, 6.473, 13.708], [4.825, 0.507, 14.421], [1.891, 1.73, 6.12], [5.171, 9.845, 7.406], [2.122, 2.581, 10.567], [8.015, 0.734, 6.936], [0.844, 2.901, 6.625], [0.227, 6.892, 13.605], [9.223, 9.119, 5.77], [2.683, 10.059, 7.552], [0.941, 3.118, 8.238], [0.3, 9.713, 9.265], [7.855, 8.798, 9.251], [2.395, 0.167, 6.065], [5.581, 0.37, 11.905], [-0.082, 7.912, 14.815], [8.362, 2.306, 6.757], [1.948, 3.838, 12.951], [4.749, 7.971, 5.348], [0.517, 7.113, 5.887], [4.431, 6.442, 5.733], [1.236, 9.099, 10.465], [0.293, 8.938, 7.885], [10.055, 2.641, 10.59], [5.069, 9.499, 5.807], [7.375, 8.983, 17.094], [6.025, 2.219, 18.332], [6.723, 10.288, 15.59], [3.546, 9.411, 20.863], [4.663, 7.662, 21.152], [6.028, 0.659, 22.624], [9.865, 5.504, 13.787], [3.544, 5.916, 20.864], [4.661, 0.661, 21.15], [-0.023, 7.658, 18.989], [10.235, 0.609, 19.09], [7.326, 9.405, 22.253], [3.546, 2.413, 20.862], [2.722, 6.375, 17.951], [8.796, 5.908, 20.864], [6.072, 2.405, 20.666], [8.471, 0.655, 22.675], [10.04, 2.617, 17.049], [8.912, 7.689, 16.618], [2.078, 9.409, 22.257], [0.872, 5.868, 18.545], [3.222, 4.163, 22.676], [4.762, 4.209, 18.982], [7.887, 6.439, 17.896], [8.47, 4.154, 22.674], [4.66, 4.164, 21.15], [8.475, 7.657, 22.681], [7.323, 2.404, 22.25], [3.587, 4.48, 17.215], [8.212, 4.213, 15.481], [6.977, 1.674, 16.351], [2.075, 2.412, 22.252], [6.399, 7.029, 13.633], [0.779, 4.162, 22.626], [8.797, 9.405, 20.863], [0.898, 9.556, 18.521], [3.244, 4.774, 15.23], [9.915, 7.657, 21.155], [9.911, 4.156, 21.151], [0.826, 9.4, 20.673], [7.326, 5.906, 22.253], [10.167, 5.858, 16.865], [6.077, 9.595, 18.549], [3.227, 7.664, 22.683], [8.979, 4.195, 17.357], [4.994, 7.618, 18.921], [5.105, 5.839, 16.751], [4.596, 0.666, 19.018], [6.074, 9.403, 20.669], [6.034, 7.657, 22.626], [0.806, 2.246, 18.469], [2.843, 9.006, 18.167], [6.029, 4.16, 22.624], [2.075, 5.912, 22.256], [4.959, 10.041, 16.922], [0.822, 2.405, 20.668], [7.955, 6.84, 15.01], [6.418, 3.308, 15.22], [6.073, 5.907, 20.668], [10.182, 9.888, 12.617], [0.823, 5.906, 20.67], [7.162, 0.688, 18.772], [0.691, 0.199, 14.895], [3.221, 0.663, 22.674], [8.795, 2.404, 20.86], [1.919, 3.95, 18.132], [0.784, 7.656, 22.631], [0.78, 0.661, 22.625], [2.1, 0.817, 17.94], [6.135, 5.8, 18.48], [0.022, 7.396, 12.124], [9.911, 0.656, 21.151], [0.114, 9.421, 15.383], [8.745, 9.579, 13.286], [10.326, 9.159, 16.894], [4.332, 6.705, 13.878], [2.817, 8.962, 10.599], [4.228, 7.054, 10.955], [6.371, 2.283, 13.591], [8.45, 9.801, 14.767], [2.996, 8.91, 14.349], [5.759, 8.718, 14.545], [0.19, 8.791, 11.631], [4.909, 3.021, 16.652], [8.447, 3.745, 12.268], [4.362, 9.534, 14.604], [8.718, 5.494, 14.845], [2.35, 4.839, 13.972], [3.546, 7.661, 18.196], [7.196, 3.906, 18.25], [3.528, 10.482, 17.899], [8.906, 5.087, 12.574], [4.592, 5.632, 15.053], [6.814, 9.847, 9.892], [8.031, 1.191, 11.409], [7.587, 9.205, 12.351]]}, "run_times": ["melt and quench of 2 cells with the learned potential PET-MAD, 64 runs (168 atoms): 2,757 to 4,748 s each on 4 vCPUs (AMD EPYC, Intel Xeon).", "r²SCAN relaxation, 128 runs (168 atoms): 110 to 756 s each on 16 vCPUs (AMD EPYC, Intel Xeon).", "HSE06 single point, 4 runs (168 atoms): 396 to 638 s each on 16 vCPUs (AMD EPYC, Intel Xeon)."]}